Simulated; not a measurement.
{"property": "core-level binding energies and their shifts (XPS)", "surface": "Si₀.₅Ge₀.₅(100)-(2×1), with one H on each dimer atom", "species": "MeCHO (acetaldehyde), after a reaction on the surface. It has become C2H5O (with H from the slab, bonded to the surface's Si). Within the slab 1 Si–H bond opened.", "structure_from": "r²SCAN+rVV10 in our DFT code relaxed it, after a search with a learned potential. That search was for the whole adsorbate and met this product on the way, so other products may lie lower, and the barrier to it wasn't calculated. In that functional it lies at -1.87 eV from the clean slab and the free adsorbate.", "series": ["Core levels of the products of the adsorption of aldehydes and ketones on Si₀.₅Ge₀.₅(100)-(2×1), with one H on each dimer atom, changing the groups on the carbonyl", "Core levels of the products of the adsorption of MeCHO on H-ended (100) faces, changing the semiconductor"], "slab": "The slab was cut from the bulk crystal, with 7 atomic layers and an H-capped back. The lowest 2 layers and their H are held. Here its cell has 28 Si, 28 Ge, 28 H, 2 C and O in all, on 1.22 nm², which makes 0.82 of the added species per nm². The alloy is one random arrangement, with each layer half Ge and every dimer Si–Ge, whereas Ge gathers at a real face.", "definition": "A binding energy is the energy that takes one electron out of that atom's core shell, with the other electrons relaxed and the nuclei held, as in the main line of an X-ray photoelectron spectrum (XPS). It counts from the clean face's vacuum level, with the substrate's own lines held where they are on the clean face, as spectra are aligned in practice. A measured spectrum counts from the sample's Fermi level, and so lies several eV lower, so it's the distances between the lines here, the substrate's included, that compare with one. A shift is this line less the other, so that a positive one is a higher binding energy. Its initial-state part is the change in the depth of the shell's Kohn–Sham level without a hole, and its final-state part is the rest, which is negative where the hole is better screened. Satellites, multiplets and vibrations are left out.", "method": "Plane-wave PAW DFT in VASP 6.6.1, in r²SCAN, HSE06 and PBEsol, all on that one structure, with a cutoff of 450 eV, real-space projectors, Gaussian smearing of 0.05 eV, a shifted 2×2 mesh, and the Coulomb kernel cut off across the vacuum. The PAW files are Si_GW, Ge_d, H, C and O. Each energy is the difference of two self-consistent total energies, with and without the hole (ΔSCF). The hole is spherical and has no spin, and the rest of the core is frozen. The runs have no spin. The electron leaves the slab. Our own classical correction turns the thin slab, with a hole in every cell, into a thick solid with one hole. It treats the hole as a charge in a layered dielectric (after Komsa and Pasquarello, Phys. Rev. Lett. 110, 095505, 2013), whose permittivity is the slab's own answer to a field in r²SCAN. With a hole the bands' fillings are held, with few or no empty bands, so VASP's warnings of too few bands and of their order are expected. The energy is minimised until a step gains under 3 meV, or for at most 16 steps (twice, if those still gain over 30), in PBEsol from the ground state's orbitals, and then in each other functional from the last one's. That aims at the state which grows out of the ground state, though where the hole pulls an empty level down, electrons can drift into it. Ge's 3d shell is in the valence, so a hole in its 3p shell stands in for one in 3d. HSE06 took one point of that mesh, plus r²SCAN's change from there to the whole mesh. Charges are Bader's, from critic2, and count the hole's own. They're only a rough guide to a shift, since a hole makes its atom's basin swell, and the border between two atoms of one element moves easily. So a species' gain of Bader electrons overstates what the hole draws from the slab, most of all where its atom is bonded to the surface. A bond here is a distance within about 0.4 Å of the sum of two covalent radii.", "scale": "The calculation gives only differences, so each functional is made to match one measured line of each element, which no shift depends on: O 1s at 539.9 eV in H2O gas (as given by Ozaki et al., 2016); C 1s at 290.84 eV in CH4 gas (as given by Wang and Chong, 2025); Si 2p3/2 at 107.1 eV in SiH4 gas (our estimate from the 107.3 eV that Ozaki et al., 2016 give for Si 2p, which we take for the doublet's centre); Ge 3d5/2 at 36.85 eV in GeH4 gas (our estimate from the unresolved doublet's 36.9 eV in Perry and Jolly, 1973, on a later calibration).", "known_errors": "Our lab check was on bare and ended faces of Si, Ge, diamond and SiC, small organic molecules on Si and Ge, and bare III–V faces. r²SCAN missed 31 measured shifts between two lines of one element in one sample by 0.12 eV on average, or 25% of their mean size (HSE06 by 0.12 eV and PBEsol by 0.14 eV), and by 0.6 at most, and had the right sign in 24 of the 25 of 0.2 eV or more. It missed 6 distances between lines of unlike elements by 0.17 eV on average, or 0.06% (HSE06 by 0.16 eV and PBEsol by 0.24 eV), and by 0.3 at most. In a change of those from one species or surface to another it missed by 0.23 eV, or 25% of the changes' mean size. That met our own marks. On the molecules by which we chose the PAW files, r²SCAN's shifts differed on average from those of all-electron PySCF, whose whole core relaxes, by 0.03 eV for O (2%; 8 molecules; 0.05 eV in the final-state part alone), 0.05 eV for C (1%; 10 molecules; 0.03 eV in the final-state part alone), 0.18 eV for Si (7%; 6 molecules; 0.11 eV in the final-state part alone) and 0.04 eV for Ge (1%; 5 molecules; 0.10 eV in the final-state part alone). In tests on a few insulators and semiconductors, a line moved by 0.03 eV on average and 0.16 at most with the holes twice as far apart, at the same coverage (21 holes, in PBEsol); by 0.03 eV on average and 0.10 at most with a thicker slab (9 holes, in PBEsol); by 0.01 eV on average and 0.08 at most with a finer k-mesh (15 holes, in PBEsol); by 0.03 eV on average and 0.13 at most with a cutoff of 600 eV and exact projectors (9 holes, in r²SCAN). Between our thin slabs of one compound, the distance of the substrate's own lines from each other varies by up to about 0.4 eV (0.7 in SrTiO₃). No shift of a surface species from a free molecule was checked against measurements, and such a one also has the error of the face's vacuum level. The lines are for this coverage, and include the field of the species in the other cells. In three PBEsol tests outside metals, a quarter of the coverage moved a line by 0.14 to 0.37 eV, or 14 to 27% of the species' change to the vacuum level. A line also depends on its structure: bonds 0.02 Å shorter moved one molecule's Hf 4f by 0.22 eV.", "substrate": {"about": "Its own lines are of a hole on one atom near the clean slab's middle, which is only 4 Å under its outermost atoms, moved by their initial-state shifts to the mean of that element's atoms there.", "binding_energy_eV": {"Si 2p3/2": {"r²SCAN": 103.95, "HSE06": 104.0, "PBEsol": 104.08}, "Ge 3d5/2": {"r²SCAN": 33.63, "HSE06": 33.68, "PBEsol": 33.69}}, "standard_deviation_of_those_atoms'_levels_in_r²SCAN_eV": {"Si": 0.18, "Ge": 0.12}, "electronic_permittivity_in_the_slab's_middle_in_r²SCAN": 12.0, "change_of_the_vacuum_level_from_the_clean_face's_in_r²SCAN_eV": -0.09}, "lines": [{"line": "O 1s", "atom": "O1", "which_is": "O in C2H5O, bonded to C, and to Si of the surface", "atoms_like_it_with_itself": 1, "bond_lengths_ang": {"C": [1.43], "surface Si": [1.65]}, "height_over_the_clean_face's_outermost_heavy_atom_ang": 1.5, "binding_energy_eV": {"r²SCAN": 536.22, "HSE06": 536.15, "PBEsol": 536.28}, "shifts": [{"from": "free MeCHO's O bonded to C", "eV": {"r²SCAN": -2.23, "HSE06": -2.31, "PBEsol": -2.28}, "initial-state_part_in_r²SCAN_eV": 0.33, "final-state_part_in_r²SCAN_eV": -2.56}], "in_r²SCAN": {"bader_charge_without_and_with_the_hole_e": [-1.39, -0.81], "species'_gain_of_bader_electrons_with_the_hole": 0.22, "correction_for_the_hole's_images_already_included_eV": 2.57}}, {"line": "C 1s", "atom": "C2", "which_is": "C in C2H5O, bonded to 2 H, O and C", "atoms_like_it_with_itself": 1, "bond_lengths_ang": {"H": [1.1, 1.1], "O": [1.43], "C": [1.51]}, "height_over_the_clean_face's_outermost_heavy_atom_ang": 1.8, "binding_energy_eV": {"r²SCAN": 290.87, "HSE06": 290.88, "PBEsol": 290.8}, "shifts": [{"from": "free MeCHO's C bonded to H, O and C", "eV": {"r²SCAN": -3.2, "HSE06": -3.28, "PBEsol": -3.22}, "initial-state_part_in_r²SCAN_eV": -0.82, "final-state_part_in_r²SCAN_eV": -2.38}], "in_r²SCAN": {"bader_charge_without_and_with_the_hole_e": [0.49, -0.56], "species'_gain_of_bader_electrons_with_the_hole": 0.17, "correction_for_the_hole's_images_already_included_eV": 2.71}}, {"line": "C 1s", "atom": "C3", "which_is": "C in C2H5O, bonded to 3 H and C", "atoms_like_it_with_itself": 1, "bond_lengths_ang": {"H": [1.09, 1.09, 1.09], "C": [1.51]}, "height_over_the_clean_face's_outermost_heavy_atom_ang": 3.3, "binding_energy_eV": {"r²SCAN": 289.64, "HSE06": 289.63, "PBEsol": 289.62}, "shifts": [{"from": "free MeCHO's C bonded to 3 H and C", "eV": {"r²SCAN": -1.83, "HSE06": -1.87, "PBEsol": -1.86}, "initial-state_part_in_r²SCAN_eV": -0.39, "final-state_part_in_r²SCAN_eV": -1.44}], "in_r²SCAN": {"bader_charge_without_and_with_the_hole_e": [0.08, -1.07], "species'_gain_of_bader_electrons_with_the_hole": 0.11, "correction_for_the_hole's_images_already_included_eV": 3.07}}, {"line": "Si 2p3/2", "atom": "Si4", "which_is": "surface Si bonded to Si and 2 Ge, and to O of the species", "atoms_like_it_with_itself": 1, "bond_lengths_ang": {"Si": [2.37], "Ge": [2.41, 2.44], "species O": [1.65]}, "height_over_the_clean_face's_outermost_heavy_atom_ang": 0.0, "binding_energy_eV": {"r²SCAN": 104.71, "HSE06": 104.76, "PBEsol": 104.75}, "shifts": [{"from": "the substrate's own line", "eV": {"r²SCAN": 0.75, "HSE06": 0.76, "PBEsol": 0.67}, "initial-state_part_in_r²SCAN_eV": 0.41, "final-state_part_in_r²SCAN_eV": 0.34}], "in_r²SCAN": {"bader_charge_without_and_with_the_hole_e": [1.11, 0.22], "correction_for_the_hole's_images_already_included_eV": 2.31}}], "agreement_of_the_functionals": {"shifts_whose_sign_they_agree_on": 4, "shifts_whose_sign_they_disagree_on": 0, "their_mean_span": "0.07 eV, or 4% of the shifts' mean size"}, "clean_face's_top_atoms'_binding_energies_in_r²SCAN_eV": ["Si bonded to H and 3 Ge, 0.0 Å deep: 104.17", "Si bonded to H, Si and 2 Ge, 0.1 Å deep: 104.14", "Si bonded to H, 2 Si and Ge, 0.1 Å deep: 104.13", "Si bonded to Si and 3 Ge, 1.3 Å deep: 103.95"], "structure": {"about": "In Å, with z along the outward normal. The atoms with lines are numbered, and the rest of the species and the slab's nearest atoms follow.", "cell_ang": [[11.067, 0.0, 0.0], [0.0, 11.067, 0.0], [0.0, 0.0, 23.0]], "atoms": ["O1 0.00 0.00 0.00", "C2 -0.95 1.04 0.27", "C3 -0.98 1.30 1.76", "Si4 0.32 -0.43 -1.56", "H -0.66 1.95 -0.27", "H -1.70 2.09 1.98", "H 0.00 1.61 2.11", "H -1.28 0.39 2.29", "H -1.93 0.73 -0.10", "Si 1.21 1.35 -2.85", "Ge -1.55 -1.40 -2.73", "Ge 2.02 -2.18 -1.52", "H -3.14 3.08 -0.11", "H 2.43 -2.52 -0.08", "H 2.59 2.67 -0.14", "Ge -3.52 3.40 -1.57", "Si 2.51 0.06 -4.33"]}, "run_times": ["the ground state of a slab in VASP, in PBEsol and then r²SCAN, with its answer to a field (87 atoms): 554 s on 16 vCPUs (Intel Xeon).", "the ground state of a slab in VASP, in PBEsol and then r²SCAN and then HSE06 (87 atoms): 1,746 s on 16 vCPUs (AMD EPYC).", "a core hole of a slab in VASP, in PBEsol and then r²SCAN, 4 runs (87 atoms): 383 to 517 s each on 16 vCPUs (AMD EPYC).", "a core hole of a slab in VASP, in PBEsol and then r²SCAN and then HSE06, 4 runs (87 atoms): 558 to 1,684 s each on 16 vCPUs (AMD EPYC)."]}